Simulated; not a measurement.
{"formula": "RbBiF6", "space_group": "R-3", "property": "lattice thermal conductivity", "of": {"temperature_K": 600}, "method": {"name": "the phonons' Boltzmann equation with three-phonon, four-phonon and isotope scattering, and wave-like tunnelling between branches, on forces from r²SCAN", "program": "The DFT code, phono3py 4.13 and FourPhonon 1.3, with our own scripts for the force constants", "known_error": "In our tests near 300 K, some in PBEsol, crystals that were too anharmonic for this method or had imaginary modes came out at 0.3 to 4 times the measured value."}, "notes": ["The crystal is taken as perfectly ordered, and any mixing of its elements on one kind of site, as in a solid solution, would usually lower the conductivity, and greatly if their masses differ widely.", "Wavevectors q are in the reciprocal axes of the conventional cell.", "The vibrations are calculated without spin–orbit coupling, which can shift them with such heavy atoms.", "The remaining notes are on the crystal's structure and ground state.", "The gap of a halide in r²SCAN is typically 25 to 35% too narrow, by our tests."], "caution": "Some of these results are doubtful; see the notes after them.", "structure": {"cell": {"a": 7.713, "c": 7.796}, "sites": [["Rb", "3a", 0, 0, 0], ["Bi", "3b", 0, 0, 0.5], ["F", "18f", 0.0551, 0.2301, 0.6543]], "relaxed_in": "r²SCAN", "starting_structure": "a calculated one from the Materials Project"}, "values": {"conductivity_W_per_m_K": null}, "ground_state": {"method": "r²SCAN", "program": "dft", "energy_above_hull_meV_per_atom": 0, "magnetic_order": "none"}, "notes_on_the_results": {"notes": ["The conductivity isn't settled, since at 600 K the calculated widths of its phonons are on average 34.0% of their frequencies, counting none as over 100%, and we trust this perturbation theory only up to 8%. Without four-phonon scattering, whose calculated rates are unsure once they are so high, the mean width would be 9.4%. The fitted force constants give no imaginary phonon.", "The solution itself came to 0.48 W/(m K), as a mean over directions. That and the figures below may be far off, and count as no values. In our tests, crystals that were too anharmonic mostly came out at 0.4 to 0.9 times their measured conductivities, but CuI at 4 times. The force constants were fitted to the forces in 170 randomly displaced supercells, with Born charges found by perturbation theory with r²SCAN.", "By direction, the solution came to 0.49 W/(m K) in the plane of a and b, and 0.48 along c.", "The heat capacity is 2.38 MJ/(m³ K). In displacements as large as classical thermal motion's, the cubic forces are 29% of the harmonic ones. The strongest bonds set that figure, which says little of a loosely held atom. Over all the modes, most of which carry little heat, the phonons' widths are on average 34.0% of their frequencies, and would be 9.4% without four-phonon scattering. Four-phonon collisions make 41% of the scattering of those that carry the heat.", "Half of the heat is carried by phonons below 30 cm⁻¹, and nine tenths below 198, in a spectrum that reaches 582 and whose widest gap runs from 250 to 507. Half is carried by free paths of over 1.5 nm, in modes that hold 1.5% of the heat capacity. Half is carried by phonons that are faster than 1.4 km/s, and half by those that live longer than 0.96 ps. These medians follow whichever modes still carry the heat, so more scattering can raise them.", "By frequency, in steps of 25 cm⁻¹ from zero, the shares of the heat are 36, 45, 4, 2, 0, 0, 0, 2, 4 and 3%, with 3% above 250. By branch, counted from the lowest at each wavevector, the first 6 carry 32, 27, 24, 2, 1 and 1%, and the other 18 together 14%.", "These are the 8 modes with the largest shares of the heat on this mesh of 1,701 wavevectors, each with its number of equivalent wavevectors, its frequency, speed and lifetime, and their joint share: branch 3 at q = (1/9, 0, 0), ×6, 15 cm⁻¹, 2.6 km/s, 3.9 ps, 3.4%; branch 2 at q = (1/9, 0, 0), ×6, 9 cm⁻¹, 1.6 km/s, 8.2 ps, 2.8%; branch 1 at q = (1/9, 0, 0), ×6, 6 cm⁻¹, 0.98 km/s, 16 ps, 2.0%; branch 3 at q = (1/9, 0, 1/7), ×6, 18 cm⁻¹, 2.1 km/s, 3.2 ps, 1.8%; branch 3 at q = (0, 1/9, 1/7), ×6, 19 cm⁻¹, 2.2 km/s, 2.5 ps, 1.4%; branch 1 at q = (0, 1/9, 1/7), ×6, 11 cm⁻¹, 1.4 km/s, 4.9 ps, 1.3%; branch 1 at q = (1/9, 0, 1/7), ×6, 11 cm⁻¹, 1.5 km/s, 4.2 ps, 1.2%; branch 2 at q = (1/9, 0, 1/7), ×6, 14 cm⁻¹, 1.8 km/s, 2.6 ps, 1.0%. The modes nearest Γ also stand for the longer waves that the mesh misses, so their shares, and those of the lowest frequencies, depend on the mesh. The four-phonon rates are sampled at random, so the lifetime and share of a mode that is scattered mostly that way can be far off.", "It would be 37% higher without four-phonon scattering, the same with one isotope of each element, and the same by relaxation times. Tunnelling between modes gives 70% of it, or 0.34 W/(m K), which is left out of the shares of the heat above. Our own correction for the longest sound waves, which phono3py's mesh samples poorly, gives 2% of the conductivity. In grains of 100 nm, whose walls scatter every phonon, it is 0.48 W/(m K), or 100% as much. Of the heat in those grains, tunnelling aside, half is carried below 31 cm⁻¹ and nine tenths below 199, and the lowest three branches carry 82%. Tunnelling isn't calculated again for the mean values without four-phonon scattering, with one isotope of each element and in grains, but is held at 0.34 W/(m K).", "By the fitted force constants, the lowest optical mode at Γ is 74 cm⁻¹, moving the atoms mostly perpendicular to c, with 78% of its kinetic energy on Rb and 13% on Bi; and the lowest mode of the waves that double the cell, at q = (0, 1/2, 1), is 30 cm⁻¹, moving the atoms mostly along c, with 51% of its kinetic energy on Bi, 25% on F and 25% on Rb. Under 40 cm⁻¹ the fit can be off by tens of cm⁻¹, and can hide a weak instability.", "At 600 K its phonons are strongly damped. Heat then also shifts their frequencies, which is left out, and can change the value by a third or more.", "A separate calculation of its harmonic spectrum, by frozen waves, found no imaginary mode at its own wavevectors."]}, "run_times": {"this_property": ["Drawing of randomly displaced supercells: 1 s on 4 vCPUs (AMD EPYC).", "r²SCAN single point, 172 runs: from 8 s (24 atoms, 2×2×2 k-mesh) to 27 s (40 atoms, 9 k-points) on 4 vCPUs (AMD EPYC), summing to 46 min.", "r²SCAN single point, 2 runs (40 atoms, 12 k-points): 11 to 16 s each on 16 vCPUs (AMD EPYC).", "r²SCAN DFPT permittivity and Born charges with their ground state (8 atoms, 81 k-points, further k-points of its own for the field's response): 8 s on 16 vCPUs (AMD EPYC).", "phono3py and FourPhonon, phonon Boltzmann transport with three-phonon scattering and randomly sampled four-phonon processes, after a fit of force constants to given forces (8 atoms, 1,701 three-phonon q-points): 8.4 min on 16 vCPUs (AMD EPYC).", "Together these used 5.5 vCPU-hours."]}}